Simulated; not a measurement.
{"formula": "Na3PbIn3O8", "space_group": "R-3m", "property": "spin–orbit splittings at the band edges", "method": {"name": "r²SCAN with spin–orbit coupling", "program": "dft", "known_error": "In our tests on 11 semiconductors with no atom heavier than tellurium, r²SCAN's split-off energies were typically 5% under the measured ones (in Carrier and Wei, arXiv:cond-mat/0403409), while its gaps are usually too narrow, and its spin splittings have had only one test against measurement (Sakano et al., arXiv:1205.3005)."}, "notes": ["The bands, and so the gap, were made self-consistent with spin–orbit coupling, with no atom moved.", "The crystal has an inversion, which with time reversal keeps every level twofold, so no band's spins are split.", "The remaining notes are on the crystal's structure and ground state.", "The gap of an oxide of Zn, Cd, In or tetravalent Sn in r²SCAN is often half the real one."], "structure": {"cell": {"a": 6.518, "c": 16.522}, "sites": [["Na", "9d", 0.5, 0, 0.5], ["Pb", "3a", 0, 0, 0], ["In", "9e", 0.5, 0, 0], ["O", "6c", 0, 0, 0.2637], ["O", "18h", 0.1643, 0.8357, 0.0692]], "relaxed_in": "r²SCAN", "starting_structure": "a calculated one from the Alexandria database"}, "values": {"r²SCAN_gap_without_the_coupling_eV": 2.17, "r²SCAN_gap_with_the_coupling_eV": 2.15, "valence_top_at": "Γ", "conduction_bottom_at": "Γ", "valence_spin_splitting_meV": 0, "valence_spin_splitting_coefficient_α_eV_Å": 0, "conduction_spin_splitting_meV": 0, "conduction_spin_splitting_coefficient_α_eV_Å": 0}, "ground_state": {"method": "r²SCAN", "program": "dft", "energy_above_hull_meV_per_atom": 36, "magnetic_order": "none"}, "notes_on_the_results": {"notes": ["Without the coupling, neither edge is a threefold level that lies clear of the other bands, so no split-off energy is given."]}, "run_times": {"this_property": ["r²SCAN+SOC single point with band energies (15 atoms, 4×4×4 k-mesh, with a search for the band edges over many further k-points): 12 s on 16 vCPUs (Intel Xeon)."]}}